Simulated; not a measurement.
{"formula": "Li2Mn3TeO8", "space_group": "C2/c", "property": "band gap", "method": {"name": "HSE06, without phonons or spin–orbit coupling, but for the values that name the coupling", "program": "dft", "known_error": "In our tests on 44 magnetic insulators of 3d metals, HSE06 missed the measured gap, mostly an edge of absorption, by 0.7 eV on average, and was usually too wide."}, "notes": ["That is with the moments along c, and is only an estimate, since a magnet's band edges may be other states in the two methods.", "Coordinates of k are in the reciprocal axes of the conventional cell.", "The remaining notes are on the crystal's structure and ground state.", "r²SCAN+U can choose the wrong magnetic order, or give one to a crystal that really has none."], "values": {"band_gap_eV": 2.01, "gap_type": "indirect, but nearly direct", "valence_top_at": "zone-boundary point k = (1, 0, −0.5)", "conduction_bottom_at": "Γ", "least_direct_gap_eV": 2.03, "least_direct_gap_at": "Γ", "band_gap_with_spin_orbit_eV": 2.01, "sizes_of_the_largest_moments_within_atomic_spheres_μB": {"Mn": 4.16}}, "structure": {"cell": {"a": 10.39, "b": 6.013, "c": 10.803, "beta": 109.83}, "sites": [["Li", "8f", 0.1845, 0.2406, 0.2905], ["Mn", "4a", 0, 0, 0], ["Mn", "4b", 0, 0.5, 0], ["Mn", "4c", 0.25, 0.25, 0], ["Te", "4e", 0, 0.7291, 0.25], ["O", "8f", 0.107, 0.2714, 0.6325], ["O", "8f", 0.1161, 0.0448, 0.8621], ["O", "8f", 0.117, 0.4904, 0.8634], ["O", "8f", 0.123, 0.271, 0.0906]], "relaxed_in": "r²SCAN+U (U = 1.7 eV on Mn)", "starting_structure": "a calculated one from the Materials Project"}, "ground_state": {"method": "r²SCAN+U", "program": "dft", "energy_above_hull_meV_per_atom": 26, "band_gap_eV": 0.85, "band_gap_with_spin_orbit_eV": 0.85, "magnetic_order": "antiferromagnetic"}, "notes_on_the_results": {"notes": ["Spin–orbit coupling doesn't change the gap in r²SCAN+U on this structure, and so is taken not to change HSE06's.", "The remaining notes are on the crystal's structure and ground state.", "Another structure of this formula, one from the Materials Project in space group Cmc2_1, lies 17 meV per atom below the crystal."]}, "run_times": {"this_property": ["HSE06 single point with band energies (28 atoms, 24 k-points, bands at 3 k-points, spin-polarised): 90 s on 16 vCPUs (Intel Xeon)."]}}